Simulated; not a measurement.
{"formula": "Zn3GaAlSe6", "space_group": "R3", "property": "point defect", "of": {"defect": "Dy on Zn's site"}, "method": {"name": "HSE06 supercell at one k-point, with the atoms held where r²SCAN left them after a search in PBEsol, and corrected for its size, with the 4f electrons of Dy held in the core, as many as Dy³⁺ has", "program": "VASP 6.6.1, with our DFT code for the band gap and the permittivities, and pydefect 0.10.1 for the correction", "known_error": "This sort of defect wasn't checked systematically, but donors' levels deeper than 0.1 eV were 0.3 eV from measured ones on average, and anion vacancies' 0.5 eV; any level at which the 4f shell of Dy gains or loses an electron is missing, and so is any charge that needs one."}, "notes": ["Charges from +1 to −3 were calculated, in a supercell of 55 atoms whose images lie 10.2 Å apart. There, at one mean-value k-point, away from Γ, VASP relaxed 20 defect structures with PBEsol, and then, with r²SCAN, the best at each charge that the defect held. A relaxation stops, often at its first step in the second functional, once it is predicted to gain under 4 meV more in the first or 8 meV in the second, and that gain is counted. One that runs out of steps may have up to 50 meV left. The size correction (after Kumagai and Oba) uses a static permittivity of 9.0 to 9.7 by axis.", "VASP then ran HSE06 on six of the defect's structures and on the perfect cell, with the atoms held. Those are the states that were stable in r²SCAN or might become so, and the hybrid hasn't tested any other charge. The valence-band top is the perfect cell's highest level, moved by r²SCAN's step from its k-point to the true top, and the gap of 2.6 eV is HSE06's by our DFT code.", "This Dy has its usual valence at a charge of +1, so at −1 the last electrons may be trapped on the host's atoms beside it. Only the nearest neighbours are listed, so longer bonds may be left out.", "The remaining notes are on the crystal's structure and ground state.", "The gap in r²SCAN is typically 20 to 30% too narrow, by our tests."], "caution": "Some of these results are doubtful; see the notes after them.", "structure": {"cell": {"a": 6.867, "c": 19.354}, "sites": [["Zn", "9b", 0.0057, 0.3154, 0], ["Ga", "3a", 0, 0, 0.1647], ["Al", "3a", 0, 0, 0.5006], ["Se", "3a", 0, 0, 0.2907], ["Se", "3a", 0, 0, 0.6261], ["Se", "3a", 0, 0, 0.9478], ["Se", "9b", 0.0005, 0.3363, 0.127]], "relaxed_in": "r²SCAN", "starting_structure": "a calculated one, made by putting other elements into a structure from the Materials Project or the Crystallography Open Database and relaxing it with the learned potential PET-OMat"}, "values": {"host_band_gap_eV": 2.58, "stable_charges": null, "transition_levels": [{"charges": "+1/-1", "above_valence_band_eV": null, "below_conduction_band_eV": null}]}, "ground_state": {"method": "r²SCAN", "program": "our DFT code", "energy_above_hull_meV_per_atom": 22, "magnetic_order": "none"}, "notes_on_the_results": {"notes": ["As the Fermi level rises through the gap, the defect's charge seems to go from +1 to −1. (+1/−1) isn't settled: at a charge of 0, the study in r²SCAN, with self-interaction taken out, traps its electron, and the hybrid binds it less than that study does, and by under 0.6 eV if at all, on a structure from that study. Whatever that state's energy, the charges +1 and −1 cross 2.27 eV above the valence-band top and 0.31 eV below the conduction-band bottom, so the donor level is at least that deep. The charge of −1 may not be stable at all, since the state at a charge of 0 may lie lower.", "Counting from the valence-band top, the study from r²SCAN's energies, in the same gap, has (+1/0) at 2.22 eV; (0/−1) at 2.24 eV; (−1/−3) at 2.55 eV. That study's energy at a charge of 0 isn't plain r²SCAN's, whose self-interaction tends to spread a carrier. The trapped electron's energy is taken from its orbital, as calculated in the same structure without that carrier. Not all of that study's levels are settled.", "At a charge of +1, it has 4 Se at 2.64 to 2.75 Å, where Zn had 4 Se at 2.37 to 2.52 Å. At a charge of −1, it has 5 Se at 2.66 to 2.91 Å, where Zn had 4 Se at 2.37 to 2.52 Å, and lies 0.5 Å off the site, and one Se atom has moved 1.3 Å towards the defect's site.", "With self-interaction taken out, the study in r²SCAN traps an electron 0.36 eV from the conduction-band bottom, at a charge of 0. Methods can differ by half an eV or more on such a carrier, even on one structure.", "At a charge of −3 at least one starting structure didn't settle, or rearranged the whole cell, and is left out. The 4f electrons of Dy are held in the core, so any band edge, level or trapping that they would bring is left out.", "These further numbers aren't settled. A state at a charge of 0 isn't counted, since a carrier is bound less than in r²SCAN with its self-interaction taken out. If it is counted, then by HSE06's own states, at +1, 0, −1, −2 and −3, the metastable (+1/0) lies 0.02 eV below the conduction-band bottom.", "HSE06 often makes so wide a gap too narrow, by a few tenths of an eV or, in the widest, by over 2 eV, so levels may lie further from one edge or both than is given, and one just inside the true gap may be missed."]}, "run_times": {"this_property": ["Our DFT code, r²SCAN single point (11 atoms, 50 k-points): 6 s on 4 vCPUs (AMD EPYC).", "Our DFT code, HSE06 single point with band energies (11 atoms, 50 k-points, bands at 2 k-points): 2.1 min on 16 vCPUs (Intel Xeon).", "Our DFT code, r²SCAN single point with band energies (11 atoms, 81 k-points, bands at 4 k-points): 8 s on 4 vCPUs (AMD EPYC).", "Our DFT code, r²SCAN DFPT Γ-point phonons, permittivity and Born charges with their ground state (11 atoms, 4×4×4 k-mesh, further k-points of its own for the field's response): 84 s on 16 vCPUs (AMD EPYC).", "pydefect, finite-size charge corrections, 32 runs: 2 to 3 s each on 4 vCPUs, summing to 65 s.", "Its runs, timed or not, include those on the perfect crystal, and the semilocal search for the defect's structures."]}}